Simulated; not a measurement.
{"formula": "MoMnNi2P4", "space_group": "Pmm2", "property": "electric field gradients and quadrupole couplings", "method": {"name": "r²SCAN", "program": "our DFT code", "known_error": "In our tests on 74 crystals, none a known magnet or with a U, 83 quadrupole couplings lay typically 10% from the measured ones, but small ones can be far off, and in four salts with nearly degenerate d orbitals Fe's Mössbauer splittings were mostly 1.6 to 3 times too large."}, "notes": ["The gradients are for atoms at rest. Vzz is the tensor's principal value of largest size. A coupling is the size of eQVzz/h, for the isotope's tabulated quadrupole moment Q (Stone, IAEA, INDC(NDS)-0833, 2021). A site's number counts its element's sites in the structure's order.", "The gradients are those of the magnetic state, whose order, uneven filling of the orbitals or slight distortion can give a site a gradient or an asymmetry that the structure's symmetry forbids. Where it makes a site's atoms differ, the largest is given. An NQR line leaves out the hyperfine field of that order, which would split it.", "The remaining notes are on the crystal's structure and ground state.", "r²SCAN can give a metal moments that are too large, or that the real one lacks, and can choose the wrong order."], "caution": "Some of these results are doubtful; see the notes after them.", "values": {"sites": {"Mo1": {"Vzz_1e21_V_per_m2": -3.14, "asymmetry": 0.24, "isotope": "95Mo", "quadrupole_coupling_size_MHz": 1.67, "highest_NQR_line_MHz": 0.496}, "Mo2": {"Vzz_1e21_V_per_m2": -2.78, "asymmetry": 0.51, "isotope": "95Mo", "quadrupole_coupling_size_MHz": 1.48, "highest_NQR_line_MHz": 0.424}, "Mn1": {"Vzz_1e21_V_per_m2": -1.13, "asymmetry": 0.04, "Vzz_axis": "along b", "isotope": "55Mn", "quadrupole_coupling_size_MHz": 8.98, "highest_NQR_line_MHz": 2.69}, "Mn2": {"Vzz_1e21_V_per_m2": -1.48, "asymmetry": 0.02, "Vzz_axis": "along b", "isotope": "55Mn", "quadrupole_coupling_size_MHz": 11.8, "highest_NQR_line_MHz": 3.55}, "Ni1": {"Vzz_1e21_V_per_m2": -1.82, "asymmetry": 0.12, "isotope": "61Ni", "quadrupole_coupling_size_MHz": 7.12, "highest_NQR_line_MHz": 3.57}, "Ni2": {"Vzz_1e21_V_per_m2": -2.03, "asymmetry": 0.04, "isotope": "61Ni", "quadrupole_coupling_size_MHz": 7.95, "highest_NQR_line_MHz": 3.97}, "P1": {"Vzz_1e21_V_per_m2": 1.2, "asymmetry": 0.5}, "P2": {"Vzz_1e21_V_per_m2": 4.7, "asymmetry": 0.04}, "P3": {"Vzz_1e21_V_per_m2": 0.96, "asymmetry": 0.07}, "P4": {"Vzz_1e21_V_per_m2": 2.15, "asymmetry": 0.09}}}, "structure": {"cell": {"a": 3.329, "b": 10.843, "c": 5.753}, "sites": [["Mo", "1a", 0, 0, 0], ["Mo", "1c", 0.5, 0, 0.496], ["Mn", "1b", 0, 0.5, 0.0219], ["Mn", "1d", 0.5, 0.5, 0.4727], ["Ni", "2g", 0, 0.255, 0.9898], ["Ni", "2h", 0.5, 0.2567, 0.5054], ["P", "2g", 0, 0.1442, 0.3324], ["P", "2g", 0, 0.3876, 0.6652], ["P", "2h", 0.5, 0.1407, 0.8304], ["P", "2h", 0.5, 0.366, 0.1637]], "relaxed_in": "r²SCAN", "starting_structure": "a calculated one from the Open Quantum Materials Database"}, "ground_state": {"method": "r²SCAN", "program": "our DFT code", "energy_above_hull_meV_per_atom": 54, "magnetic_order": "antiferromagnetic"}, "notes_on_the_results": {"notes": ["By Löwdin's projections, Mn1's d orbitals hold 5.92 electrons, and dxy + dx²−y² − (dxz + dyz)/2 − dz² is +0.02, with z along the axis of Vzz; Mn2's d orbitals hold 5.97 electrons, and dxy + dx²−y² − (dxz + dyz)/2 − dz² is −0.01, with z along the axis of Vzz. These counts move charge from anions to cations, so they compare only between sites with like neighbours, and to about 0.03 electron. A positive imbalance makes Vzz more positive, but uneven p orbitals, which aren't counted, often outweigh it.", "The gradient at Ni1 and Ni2 is less sure than the known error says. In our repeats of gradients over 0.3 × 10²¹ V/m² that passed our other checks, our DFT code's and VASP's sizes differed by over a quarter at 17 of 48 sites of Ni and 12 of 44 of Ir, against 4% of all others.", "At Mo1, Mo2, Ni1, Ni2, P1, P2, P3 and P4, a coarser mesh of k-points may change the gradient by up to a quarter, or by 0.04 × 10²¹ V/m² where it is small.", "The remaining notes are on the crystal's structure and ground state.", "The crystal's relaxation began in space group P-6m2 with 8 atoms in the primitive cell, and didn't keep that symmetry.", "Against the structure on which the magnetic orders were first compared, the lowest one's relaxation shifts atoms by up to 0.14 Å."]}, "run_times": {"this_property": ["Our DFT code, r²SCAN single point with electric field gradients, 2 runs (32 atoms, spin-polarised): 2.6 min (132 k-points) and 2.8 min (264 k-points) on 16 vCPUs (AMD EPYC).", "Our DFT code, r²SCAN single point (32 atoms, 512 k-points, spin-polarised): 4.6 min on 16 vCPUs (AMD EPYC).", "Together these used 2.7 vCPU-hours."]}}